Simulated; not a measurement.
{"property": "binding energies and charge levels of a defect pair", "host": "germanium", "formula": "Ge", "space_group": "Fd-3m", "defect": "C on a site of Ge next to an interstitial F", "symbol": "C_Ge–F_i", "method": "The defects' values and the gaps are calculated by DFT, and not measured. The main ones are the hybrid HSE06's, with r²SCAN's beside them where those were obtained. The program is the DFT code, a plane-wave PAW code, at 420 eV, with one mean-value k-point in each supercell. In every functional the cell is held at r²SCAN's lattice, and the host's sites and the distances between them are r²SCAN's. At each charge r²SCAN relaxed many starts in the small cell (sites, bonds made or broken, spins and random moves), and the best of those in the main cell. HSE06 then relaxed the best few at the charges that might be stable, with further starts where a carrier might settle on one atom. In the main cell the lowest states' energies add r²SCAN's change from that k-point to a 2×2×2 mesh. Charged cells have Kumagai and Oba's correction (Phys. Rev. B 89, 195205), by our own code, with the static permittivity. Band edges are the perfect crystal's in the same functional, a hybrid's from a coarse mesh plus r²SCAN's change to a fine one, and they aren't shifted to the measured gap. As a check of the size, r²SCAN's lowest structures were relaxed again in the large cell. There is no spin–orbit coupling, dispersion term or vibrational energy. Each run's spin is collinear and fixed. Open shells with no net spin were tried only on dangling bonds in a covalent crystal, or where some moments had turned over by themselves. Holes on separate anions were mostly tried only with parallel spins, so their net spin is undecided.", "known_error": "Against 60 measured levels of pairs, most of them in Si and none a deep one in an oxide, this method's HSE06 missed by 0.09 eV on average and by at most 0.42, so close levels or spins may be in the wrong order, and 14 of the 60 came out metastable or at or beyond a band's edge. Against 18 measured binding energies HSE06 missed by 0.21 eV on average and by at most 0.74, nearly always binding too strongly. Other functionals' values weren't checked against measurements. Levels in wide-gap oxides and nitrides are probably less sure, since they move with the share of exact exchange. The large cell moved about 95% of r²SCAN's levels and bindings by 0.09 eV or less, though it tends to move a layered host's further. Searching 61 defects again, with three times the random moves, found a lower state in HSE06 for 5 of them, by 0.2 to 0.5 eV, and at 7 of 183 stable charges.", "definitions": "The two parts are nearest neighbours of their kinds of site, and an interstitial lies beside its partner or on an atom beside it. A binding energy is the separate parts' energy less the pair's, so it's positive where they attract. At a fixed charge the parts share it in the cheapest way that their counted states allow, which may leave a hole (h⁺) or an electron (e⁻) to the crystal. At a given Fermi level each has its own stable charge, and electrons come and go at that level. A neutral defect is the lowest of its neutral state and its charged ones with their carriers given to the crystal, at the band's edge or self-trapped. Each charge has the lowest sites, shape and spin that were found for it, so a level may join states on unlike sites. Levels are thermodynamic. Stable charges, structures and unlabelled values are HSE06's. A level at or just beyond an edge is of a localised state, and may lie inside the real gap, above all where HSE06's is too narrow. Another functional's values are for the same charges, from its own valence band, and may lie outside its own gap. They're left out where no such state was obtained in it, or its lowest isn't counted. A state isn't counted if a carrier has over 30% of its weight spread on the far half of the atoms, so shallow, hydrogen-like levels are missing, and such a donor or acceptor shows as charged across the gap. Nor is one in which the host breaks down at an extreme charge, by joining its anions with more holes than the parts bring or by further atoms leaving their sites, though most that have a milder charge's shape do count, as do most pairs with v_O at +2. Such states weren't searched in full. A state's energy is its cell's less the perfect cell's, with its electrons exchanged at the valence band's top and no reservoir for its atoms. Its nearest atoms are in Å from its middle. An atom's moment is the spin in its share of the cell, which can be a neighbour's dangling bond's. A small v is a vacancy.", "notes_with_values_in_HSE06_unless_they_name_another_method": [], "band_gap_eV": {"HSE06": 0.75, "r2SCAN": 0.35}, "binding_energies": {"at_fixed_charge": [{"reaction": "C_Ge(0) + F_i(+1) → C_Ge–F_i(+1)", "binding_eV": {"HSE06": 0.4, "r2SCAN": 0.41, "r2SCAN_in_the_large_cell": 0.39}}, {"reaction": "C_Ge(0) + F_i(-1) → C_Ge–F_i(-1)", "binding_eV": {"HSE06": 0.14, "r2SCAN": 0.15, "r2SCAN_in_the_large_cell": 0.15}}], "by_fermi_level_in_HSE06": [{"fermi_level": "the valence band's top", "reaction": "C_Ge(0) + F_i(+1) → C_Ge–F_i(+1)", "binding_eV": {"HSE06": 0.4}}, {"fermi_level": "mid-gap", "reaction": "C_Ge(0) + F_i(-1) → C_Ge–F_i(-1)", "binding_eV": {"HSE06": 0.14}}, {"fermi_level": "the conduction band's bottom", "reaction": "C_Ge(0) + F_i(-1) → C_Ge–F_i(-1)", "binding_eV": {"HSE06": 0.14}}], "between_neutral_defects_in_HSE06": {"binding_eV": {"HSE06": 0.14}, "with_their_carriers_in_the_crystal": ["C_Ge–F_i(-1)", "F_i(-1)"]}}, "stable_charges_in_HSE06": [1, -1], "charge_transition_levels": [{"transition": "(+1/-1)", "above_valence_band_eV": {"HSE06": 0.25, "r2SCAN": 0.04, "r2SCAN_in_the_large_cell": 0.04}, "below_conduction_band_in_HSE06_eV": 0.49}], "levels_of_metastable_charges_between": [{"transition": "(+1/0)", "above_valence_band_eV": {"HSE06": 0.73, "r2SCAN": 0.41}, "below_conduction_band_in_HSE06_eV": 0.02}], "parts_alone": {"C_Ge": {"stable_charges_in_HSE06": [0], "charge_transition_levels": []}, "F_i": {"stable_charges_in_HSE06": [1, -1], "charge_transition_levels": [{"transition": "(+1/-1)", "above_valence_band_eV": {"HSE06": 0.12, "r2SCAN": -0.09, "r2SCAN_in_the_large_cell": -0.08}, "below_conduction_band_in_HSE06_eV": 0.63}]}}, "states": [{"method": "HSE06, with r²SCAN's change to the finer mesh in its energy", "charge": 1, "stable_for_fermi_levels_eV": [0.0, 0.25], "net_spin_μB": 0, "structure": "One F lies between the sites, with 2 Ge at 1.87 to 1.94 Å. One C lies on a 4-fold site of Ge, with 4 Ge at 2.02 to 2.11 Å. Those two atoms are 2.85 Å apart. Of the host's other atoms, these have drawn apart: Ge–Ge from 2.46 to 3.75 Å.", "energy_eV": {"HSE06": 3240.162}, "of_which_Kumagai_Oba_correction_eV": 0.049, "nearest_atoms": ["F 1.01 1.00 -0.10", "C -1.01 -1.00 0.10", "Ge 0.00 0.00 -1.33", "Ge 2.31 2.31 0.52", "Ge -2.22 -2.21 -1.08", "Ge -2.12 0.30 1.34", "Ge 0.30 -2.12 1.34", "Ge 3.49 0.54 1.69", "Ge 0.54 3.49 1.69", "Ge 1.87 -0.98 -2.66", "Ge -0.98 1.88 -2.66"]}, {"method": "HSE06, with r²SCAN's change to the finer mesh in its energy", "charge": 0, "stable_for_fermi_levels_eV": null, "net_spin_μB": 1, "structure": "One F lies between the sites, with 1 Ge at 1.78 Å and 1 C at 2.31 Å. One C lies 0.95 Å from a 4-fold site of Ge, with 3 Ge at 1.99 to 2.00 Å and 1 F at 2.31 Å. Those two atoms are 2.31 Å apart. Its largest moments, in μB, are 0.69 on C.", "energy_eV": {"HSE06": 3240.887}, "of_which_Kumagai_Oba_correction_eV": 0}, {"method": "HSE06, with r²SCAN's change to the finer mesh in its energy", "charge": -1, "stable_for_fermi_levels_eV": [0.25, 0.75], "net_spin_μB": 0, "structure": "One F lies between the sites, with 4 Ge at 2.10 to 2.59 Å and 1 C at 2.67 Å. One C lies on a 4-fold site of Ge, with 4 Ge at 2.07 to 2.13 Å and 1 F at 2.67 Å. Those two atoms are 2.67 Å apart.", "energy_eV": {"HSE06": 3240.669}, "of_which_Kumagai_Oba_correction_eV": 0.088, "nearest_atoms": ["F -1.33 0.01 -0.01", "C 1.33 -0.01 0.01", "Ge 2.51 1.20 1.22", "Ge 2.51 -1.22 -1.20", "Ge 0.00 1.16 -1.16", "Ge 0.04 -1.20 1.20", "Ge -2.94 -1.44 -1.43", "Ge -2.94 1.43 1.44", "Ge -1.48 -0.02 -2.82", "Ge -1.48 2.82 0.02", "Ge -1.47 -2.82 0.00", "Ge -1.47 0.00 2.82", "Ge -4.36 -0.01 0.01"]}], "search": {"charges_tried": [-3, -2, -1, 0, 1, 2, 3], "r2SCAN_relaxations_in_the_small_cell": 424, "r2SCAN_relaxations_in_the_main_cell": 25, "HSE06_relaxations": 4}, "host_crystal": {"lattice": "relaxed in r²SCAN", "primitive_cell_Å": ["0.0000 2.8377 -2.8377", "-2.8373 -2.8377 0.0000", "0.0000 2.8377 2.8377"], "atoms_Å": ["Ge -2.1280 0.7094 -2.1283", "Ge -0.7093 2.1283 2.1283"], "static_permittivity_in_r2SCAN_xx_yy_zz": [17.6, 17.6, 17.6], "supercells": {"small": {"atoms": 64, "nearest_image_Å": 11.3}, "main": {"atoms": 216, "nearest_image_Å": 17.0, "matrix": [[3, 6, 3], [3, 0, 3], [3, 0, -3]], "k_point": [0.23, -0.23, -0.25]}, "large": {"atoms": 440, "nearest_image_Å": 23.7}}}, "run_times": ["search of many r²SCAN relaxations, four at a time, in the small cell, 10 runs (64 to 65 atoms): 1,114 to 2,203 s each on 16 vCPUs (AMD EPYC).", "r²SCAN relaxation, in the main cell: 79 s on 32 vCPUs (AMD EPYC).", "r²SCAN relaxation, in the main cell, 25 runs: 6 to 13 s each on one H100.", "HSE06 band edges, in the primitive cell (2 atoms): 10 s on 32 vCPUs (AMD EPYC).", "r²SCAN band edges, in the primitive cell, 2 runs (2 atoms): 6 to 20 s each on 32 vCPUs (AMD EPYC).", "HSE06 relaxation, in the main cell, 5 runs: 16 to 48 s each on one H100.", "r²SCAN single point, in the main cell on 2×2×2 k-points: 239 s on 32 vCPUs (AMD EPYC).", "r²SCAN single point, in the main cell on 2×2×2 k-points, 10 runs: 10 to 22 s each on one H100.", "r²SCAN single point, in the main cell, 4 runs: 5 to 7 s each on one H100.", "r²SCAN relaxation, in the large cell, 3 runs: 14 to 20 s each on one H100."]}